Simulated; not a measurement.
{"step": "COH* → CO* + H*", "face": "Ir(100)", "about": "Part of a network of reactions for the thermal atomic layer deposition of Ir on itself. The slab was cut from the crystal at rev-vdW-DF2's lattice (a = 3.859 Å), and is 7.7 Å thick, with its lowest 60% of atoms held. In rev-vdW-DF2 its surface energy is 22% above that of the lowest face that was tried, (111). In rev-vdW-DF2's tests of this slab with Cl, CO and an adatom, a finer k-mesh than the energies' moved an energy of adsorption by up to 0.009 eV (0.5%), a wider cell (where the site was the same) by 0.02 eV (0.9%), and more held layers by 0.06 eV (3.3%), where the percentages are of those energies' mean size. This face is as it was cut. A real clean Ir(100) takes on a denser, nearly hexagonal top layer, which many adsorbates undo, and which wasn't calculated.", "method": "Plane-wave PAW DFT in our DFT code. rev-vdW-DF2 made the structures and vibrations, from starts that learned potentials proposed, and r²SCAN+rVV10, optB88-vdW and RPBE are single points on those structures. optB88-vdW is close kin to rev-vdW-DF2, so their agreement shows little, and RPBE has no dispersion, so it binds large fragments too weakly. A star marks what is adsorbed. Each fragment is alone in its cell on a clean face, where a film that grows is crowded and rough. Energies are electronic, with no zero-point energy unless they say so. The slab is Ir80, with its lowest 48 atoms held, in a cell of 1.19 nm² by 25 Å, with a dipole correction. Its k-mesh is 2×2 shifted for structures and 3×3 shifted for energies, which are extrapolated from a Gaussian smearing of 0.2 eV. Each energy had a search for lower electronic states. rev-vdW-DF2's also tested for a magnet, and the other methods have spin only where it found one. Wavenumbers are with the slab held still, so by the reduced mass the stretch of a bond to one of its atoms is too low, by up to about half where that atom is much the lighter. Reactants and products are each at their lowest found, and apart, from runs that aren't among those timed here. Atoms count as bonded within 1.22 times the sum of their covalent radii plus 0.1 Å, and hollows of different stacking aren't told apart.", "search": "The learned potential PET-MAD began 18 scans and 40 guesses with the bonds half made, and refined the lowest, which it also tried at 24 other places. Another learned potential climbed from 32 copies of the lowest tops. DFT tried 1 of the lowest paths, and a lower one may exist. Moves between sites and conformers are taken to be faster than the step. One calculator jumped between all these structures, which is the likely cause of any warning on its trajectory's energy.", "known_errors": ["Against 15 barriers of small molecules on Ru, Rh, Ir and NiAl, derived from measurements (three are those of functionals that match molecular beams, one of them RPBE), the mean absolute error was 0.41 eV (46% of the mean size) in rev-vdW-DF2, 0.50 (55%) in r²SCAN+rVV10, 0.35 (39%) in optB88-vdW and 0.16 (18%) in RPBE. On average rev-vdW-DF2 put the 7 from the gas 0.56 eV (77%) too low, the 5 splittings on the surface 0.29 eV (31%) too low and the 3 recombinations 0.28 eV (22%) too high. In rev-vdW-DF2, 29 differences between them of over 0.2 eV (0.87 on average) were 58% off, and 86% had the right sign. So rev-vdW-DF2 missed our pass mark (0.2 eV and 25%, with differences under 50% off and 85% right in sign). RPBE met it. Trends between faces are barely tested. No measured case had a halogen, a precursor or a large ligand, or was on Mo or a silicide.", "A random 162 steps were searched again on PET-MAD alone, about three times as hard and from another seed. In rev-vdW-DF2 its top was over 0.1 eV lower (about 14% of a typical barrier) in 24, and that much higher in 11. Only 10 of the lower ones were converged saddles that lead to the products, and those were at most 0.5 eV lower.", "As a test of the program alone, VASP made r²SCAN+rVV10 single points on the same structures for 1099 steps of smaller fragments without spin. Its barriers differed from our DFT code's by a mean 0.004 eV (0.6% of their mean size), and by at most 0.03."], "outcome": "The top is a saddle that was converged on DFT's forces, with a negative curvature along its mode. DFT relaxations from its two sides gave the structures before and after it. Those could stop at 0.05 eV/Å, so either may be a shelf and no true minimum.", "top_above_the_reactants_eV": {"rev-vdW-DF2": 0.84, "r²SCAN+rVV10": 0.91, "optB88-vdW": 0.81, "RPBE": 0.89, "range": "0.10 eV, 12% of their mean size (0.10 eV without RPBE)"}, "reaction_energy_eV": {"rev-vdW-DF2": -0.85, "r²SCAN+rVV10": -0.93, "optB88-vdW": -0.96, "RPBE": -1.01, "range": "0.16 eV, 17% of their mean size (0.11 eV without RPBE)", "signs": "agree"}, "rates": {"about": "By transition-state theory, at kT/h over the highest in free energy of the top and the two sides, with no tunnelling, diffusion or count of equivalent paths. Where two fragments meet, a constant is per site, and is to be multiplied by both coverages. The adsorbate's atoms vibrate harmonically on a rigid slab, with imaginary modes and those under 50 cm⁻¹ raised to that, which understates the entropy of what is loosely bound.", "°C": [200, 300, 400], "forward": {"rev-vdW-DF2_zero_point_change_to_the_top_eV": -0.15, "rev-vdW-DF2_prefactor_over_the_top_at_300_°C_per_s": "2.1e+12", "log10_rate_constant_per_s": {"rev-vdW-DF2": [4.9, 6.2, 7.2], "r²SCAN+rVV10": [4.2, 5.6, 6.6], "optB88-vdW": [5.3, 6.5, 7.4], "RPBE": [4.4, 5.8, 6.8], "range": [1.1, 0.9, 0.8], "range_without_RPBE": [1.1, 0.9, 0.8]}}, "backward": {"rev-vdW-DF2_zero_point_change_to_the_top_eV": -0.06, "rev-vdW-DF2_prefactor_over_the_top_at_300_°C_per_s": "8.6e+11", "log10_rate_constant_per_s": {"rev-vdW-DF2": [-5.4, -2.3, -0.2], "r²SCAN+rVV10": [-7.0, -3.7, -1.3], "optB88-vdW": [-6.2, -3.0, -0.8], "RPBE": [-7.7, -4.2, -1.8], "range": [2.3, 1.9, 1.6], "range_without_RPBE": [1.6, 1.4, 1.1]}}}, "in_rev-vdW-DF2": {"apart": {"COH*": "C to 4 Ir", "CO*": "C to 1 Ir", "H*": "H to 2 Ir"}, "along_the_path": {"before": {"eV_against_the_top_on_the_structures_mesh": -0.76, "parting_O2–H3_Å": 0.98, "bonded": "C to 2 Ir"}, "top": {"eV_against_the_top_on_the_structures_mesh": 0.0, "parting_O2–H3_Å": 1.24, "bonded": "C to 2 Ir; H to 1 Ir"}, "after": {"eV_against_the_top_on_the_structures_mesh": -1.48, "parting_O2–H3_Å": 3.41, "bonded": "C to 2 Ir; H to 1 Ir"}}, "at_the_top": {"bonds_to_the_slab_Å": {"C1–Ir(s)": [1.96, 1.99], "H3–Ir(s)": [1.95]}, "own_bonds_Å": {"C1–O2": 1.26, "O2–H3": 1.24}, "bader_charge_e": -0.15, "bader_charges_e": {"C1": 0.54, "O2": -1.04, "H3": 0.35}, "work_function_eV": {"clean": 5.81, "with_it": 5.86}, "d_band_centre_of_the_bonded_atoms_when_clean_eV": -2.02, "largest_move_of_a_slab_atom_Å": 0.13, "wavenumbers_cm-1": "1514i 156 226 373 450 482 637 1203 1480", "structure_Å": "C1 0.00 0.00 1.44; O2 -0.83 0.15 2.38; H3 -1.69 0.82 1.81; Ir(s) 0.50 -1.37 0.13; Ir(s) 0.50 1.36 0.07; Ir(s) -2.25 1.37 0.02"}}, "run_times": ["a search for a fragment's poses with the learned potential PET-MAD (83 atoms): 171 s on 16 vCPUs (Intel Xeon).", "a search for a step's saddles with the learned potential PET-MAD (83 atoms): 1,252 s on 16 vCPUs (Intel Xeon).", "rev-vdW-DF2 search for a saddle and its ends in our DFT code, with the learned potential PET-MAD choosing the steps (83 atoms): 577 s on 16 vCPUs (AMD EPYC).", "rev-vdW-DF2 relaxation of a slab in our DFT code (80 atoms): 58 s on 16 vCPUs (Intel Xeon).", "rev-vdW-DF2 single point on a slab in our DFT code, with a search for lower electronic states, 3 runs (80 to 83 atoms): 29 to 641 s each on 16 vCPUs (AMD EPYC).", "r²SCAN+rVV10 single point on a slab in our DFT code, with a search for lower electronic states, 2 runs (80 to 83 atoms): 193 to 503 s each on 16 vCPUs (AMD EPYC, Intel Xeon).", "optB88-vdW single point on a slab in our DFT code, with a search for lower electronic states, 2 runs (80 to 83 atoms): 49 to 98 s each on 16 vCPUs (AMD EPYC).", "RPBE single point on a slab in our DFT code, with a search for lower electronic states, 2 runs (80 to 83 atoms): 56 to 95 s each on 16 vCPUs (AMD EPYC, Intel Xeon).", "searches for saddles and their ends with a learned potential, and not DFT (83 atoms): 19 s on one shared H100.", "rev-vdW-DF2 force constants of an adsorbate by finite differences in our DFT code (83 atoms): 1,304 s on 16 vCPUs (Intel Xeon)."]}